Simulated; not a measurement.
{"property": "XPS core-level shifts at a defect", "host": "monoclinic HfO₂", "formula": "HfO2", "space_group": "P2_1/c", "defect": "an interstitial W", "symbol": "W_i(+2)", "charge": 2, "series": ["Core-level shifts of W in monoclinic HfO₂", "Core-level shifts of the host's atoms around an interstitial guest in monoclinic HfO₂"], "method": "Every value is calculated by DFT, and not measured, in the plane-wave PAW program VASP 6.6.1. The cell has 144 sites, on a lattice from r²SCAN in our DFT code, with one mean-value k-point, a cutoff of 410 eV and the PAW files Hf_sv_GW, O and W_sv. The start is the lowest state of this charge in an earlier search of many sites, shapes and spins, in r²SCAN and HSE06. Its relaxation is in the meta-GGA r²SCAN, as a closed shell. That state's bonds, charges and core levels are used to choose at most three atoms, within 5.5 Å of the defect. On that structure, r²SCAN, the screened hybrid HSE06 and the GGA PBEsol give each one's binding energy as the difference of two total energies (ΔSCF), without and with a whole core hole. Its electron leaves the cell, the valence electrons relax, and the atoms and the other core electrons are held. The hole has no spin, and there is no spin–orbit coupling. Such an energy holds a constant of the PAW file, so only its shift is given, from a reference in the same supercell. Our own code aligns each cell with the perfect one by its far atoms' core levels, and takes out the potential of a charged defect's images, as Kumagai and Oba's point charges (Phys. Rev. B 89, 195205) in the crystal's calculated static permittivity. Bader charges are from critic2, with the smooth valence density summed in the whole density's basins, so they can differ from all-electron ones. The warm-ups start from neutral atoms' density, which in a charged cell draws a harmless warning from VASP's mixer (BRMIX).", "definitions": "A positive shift is to a higher binding energy. It's that between two peaks of one sample, with one Fermi level, in the limit of few defects. A defect that moves the Fermi level also moves all the peaks together, which isn't counted. A charged defect's own potential is counted, with no screening by free carriers or by a nearby defect of the other sign. The initial-state part is from the Kohn–Sham core level in the ground state, and the screening part is the rest, which is negative where the electrons screen the hole better than at the reference. The final state is the one that an SCF with a closed shell reached, and there are no satellites, widths or intensities. Few atoms lie beside a dilute defect, so a shift doesn't show that its peak could be seen. A small v is a vacancy.", "lab_check": "This method missed its lab check, whose mark was a mean miss of 25%. On 36 shifts of a host's atom with one or two known bonds changed, r²SCAN's mean miss was 0.63 eV, or 56% of the measured shifts' mean size (59% in HSE06 and 52% in PBEsol). Of the 34 that were measured at 0.3 eV or more, it gave 33 the right sign and 1 almost no shift, but it gave the smaller shift of Si–H in silicon the wrong sign. All are lines of O, C, Si, Ge or As, so no metal's line was checked, and none was measured at a lone defect in a bulk crystal. They are of the same bond at a surface, at an interface or in a film, where its strain, screening and charge differ. Our shift was too large in 13 of the 14 where our defect was charged (mostly O–H), and too small in 15 of the 22 where it was neutral. On 6 shifts between two forms of a guest, mostly in heavily doped or implanted samples, r²SCAN's mean miss was 2.55 eV (89%), with every sign right. Most of that miss is from two shifts in SiO₂ between forms of opposite charge, which it made about 2.5 times too large.", "known_error": "In our tests in r²SCAN, a cell about twice as large moved 35 shifts at 16 charged defects by a mean 0.02 eV (1.5% of their mean size) and at most 0.08, and 12 shifts at 6 neutral ones by a mean 0.04 eV (6%) and at most 0.15, at a deep defect in silicon. A cutoff of 600 eV with harder PAW files for the light elements moved 20 shifts by a mean 0.01 eV (0.7%). Like atoms' core levels in the perfect cells differ by up to 0.04 eV, and mostly by under 0.01, so a shift of under 0.1 eV means little. Searching 47 defects again, with three times the random moves, found a state that was over 0.1 eV lower at 5 of their 154 stable charges (3%), all in oxides.", "notes": ["In our tests on a few gas molecules, this PAW file for Hf, with its frozen core, made Hf 4f shifts from the HfO₂ molecule's line about 0.3 eV (19%) larger than all-electron ΔSCF's in PySCF."], "lines": [{"line": "W 4f", "atom": "W1", "which": "the defect's own W", "neighbours_in_r²SCAN": "7 O at 2.05 to 2.32 Å and 3 Hf at 2.55 to 2.83 Å", "Bader_charge_in_r²SCAN_e": 1.59, "against": "the line of W_Hf(+2) in the same crystal", "shift_eV": {"r²SCAN": -4.28, "HSE06": -4.87, "PBEsol": -3.73}, "agreement_between_methods": "The three methods agree on the sign. They span 1.14 eV, or 27% of their mean size.", "parts_in_r²SCAN_eV": {"initial_state": -4.17, "screening": -0.11}, "alignment_and_images_included_in_r²SCAN_eV": 0.15, "reference_sites_in_r²SCAN": [{"neighbours": "7 O at 1.87 to 2.19 Å", "Bader_charge_e": 3.05}]}, {"line": "O 1s", "atom": "O6", "which": "the O whose bonds the defect changes most, or one of several such, which is on or near a site of its own, 2.2 Å from the nearest part of the defect", "neighbours_in_r²SCAN": "1 W at 2.16 Å, 4 Hf at 2.18 to 2.82 Å and 1 O at 2.60 Å", "Bader_charge_in_r²SCAN_e": -1.33, "against": "the line of O on the same kind of site in the perfect crystal", "shift_eV": {"r²SCAN": 0.83, "HSE06": 0.83, "PBEsol": 0.85}, "shift_from_the_mean_line_of_all_its_sites_eV": {"r²SCAN": 1.07, "HSE06": 1.09, "PBEsol": 1.09}, "agreement_between_methods": "The three methods agree on the sign. They span 0.02 eV, or 2% of their mean size.", "parts_in_r²SCAN_eV": {"initial_state": 1.04, "screening": -0.21}, "alignment_and_images_included_in_r²SCAN_eV": 0.5, "reference_sites_in_r²SCAN": [{"is_this_atom's": true, "share": 0.5, "neighbours": "4 Hf at 2.14 to 2.25 Å", "Bader_charge_e": -1.35, "shift_from_the_mean_eV": 0.24}, {"share": 0.5, "neighbours": "3 Hf at 2.04 to 2.14 Å", "Bader_charge_e": -1.29, "shift_from_the_mean_eV": -0.24}]}, {"line": "Hf 4f", "atom": "Hf9", "which": "the Hf whose bonds the defect changes most, or one of several such, which is on or near a site of its own, 2.5 Å from the nearest part of the defect", "neighbours_in_r²SCAN": "7 O at 2.04 to 2.31 Å and 1 W at 2.55 Å", "Bader_charge_in_r²SCAN_e": 2.42, "against": "the line of Hf in the perfect crystal", "note": "With the hole the far atoms feel only part of the charge that they do of a hole in the perfect crystal (71% in r²SCAN and 70% in PBEsol). So some charge may have fallen towards that hole, or another final state may lie close by, and this shift is less sure.", "shift_eV": {"r²SCAN": -0.72, "HSE06": -0.73, "PBEsol": -0.64}, "agreement_between_methods": "The three methods agree on the sign. They span 0.09 eV, or 13% of their mean size.", "parts_in_r²SCAN_eV": {"initial_state": -0.28, "screening": -0.44}, "alignment_and_images_included_in_r²SCAN_eV": 0.49, "reference_sites_in_r²SCAN": [{"neighbours": "7 O at 2.04 to 2.25 Å", "Bader_charge_e": 2.65}]}], "structure_in_r²SCAN": {"shape": "One W lies between the sites, with 7 O at 2.05 to 2.32 Å and 3 Hf at 2.55 to 2.83 Å.", "largest_force_eV_per_Å": 0.04, "triplet_above_the_closed_shell_at_this_structure_and_k_point_eV": 1.11, "nearest_and_most_shifted_atoms": {"columns": "atom, x, y and z (Å from the defect's middle), Bader charge (e), and initial-state shift (eV; Hf 4f, O 1s and W 4f) from its own site in the perfect crystal, or for one of the defect's own atoms from its reference", "rows": ["W1 0.000 0.000 0.000 +1.59 -4.17", "O2 0.828 -1.228 -1.423 -1.27 +1.32", "O3 -1.553 1.213 0.693 -1.33 +0.89", "O4 1.289 1.634 -0.473 -1.28 +1.18", "O5 0.368 -1.777 1.172 -1.28 +0.72", "O6 -0.886 0.951 -1.728 -1.33 +1.04", "O7 0.693 0.657 2.025 -1.28 +1.01", "O8 -1.873 -1.316 0.386 -1.33 +1.08", "Hf9 -1.094 -0.412 2.264 +2.42 -0.28", "Hf10 2.538 -0.001 -1.109 +2.50 -0.01", "Hf11 -0.494 -2.706 -0.647 +2.59 +0.32", "Hf12 -0.501 2.785 -0.611 +2.58 +0.21", "Hf13 -2.748 0.046 -1.042 +2.59 +0.29", "O14 -1.578 -1.560 -2.260 -1.36 +0.29", "Hf15 -0.034 -0.438 -3.293 +2.65 +0.39", "Hf16 2.000 2.221 1.515 +2.66 +0.51", "O17 -0.157 -1.111 3.931 -1.29 +0.64"]}, "references": {"W_Hf(+2)": "One W lies on a 7-fold site of Hf, with 7 O at 1.87 to 2.19 Å."}, "primitive_cell_Å": ["5.1136 0.0000 -0.0068", "0.0000 5.1816 0.0000", "-0.8647 0.0000 5.2237"], "supercell_matrix": [[-1, 2, -1], [1, 2, 1], [2, -1, -1]], "nearest_image_Å": 12.4}, "run_times": ["r²SCAN relaxation in VASP, with core levels and a triplet's single point, 2 runs (144 to 145 atoms): 566 to 991 s each on 16 vCPUs (AMD EPYC, Intel Xeon).", "r²SCAN relaxation of the perfect cell in VASP, with core levels and Bader charges (144 atoms): 341 s on 16 vCPUs (AMD EPYC).", "r²SCAN single point in VASP, and its Bader charges in critic2, 3 runs (144 to 145 atoms): 242 to 274 s each on 16 vCPUs (AMD EPYC, Intel Xeon).", "r²SCAN single points without a core hole and with each, in VASP, from a semilocal warm-up, 4 runs (144 to 145 atoms): 580 to 1,305 s each on 16 vCPUs (AMD EPYC, Intel Xeon).", "HSE06 single point without a core hole, in VASP, from a semilocal warm-up, 3 runs (144 to 145 atoms): 1,089 to 2,320 s each on 16 vCPUs (AMD EPYC, Intel Xeon).", "HSE06 single point with a core hole, in VASP, from a semilocal warm-up, 7 runs (144 to 145 atoms): 1,254 to 2,216 s each on 16 vCPUs (AMD EPYC, Intel Xeon).", "PBEsol single points without a core hole and with each, in VASP, from a semilocal warm-up, 4 runs (144 to 145 atoms): 336 to 700 s each on 16 vCPUs (AMD EPYC).", "PBEsol single point without a core hole, in VASP, from a semilocal warm-up (144 atoms): 222 s on 16 vCPUs (AMD EPYC)."]}